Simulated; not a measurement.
{"formula": "YSc2Ga2", "space_group": "P4/mbm", "property": "optical response and colour of a metal", "method": {"name": "r²SCAN", "program": "dft", "known_error": "In our tests on 21 metals, its reflectance near 633 nm missed the measured one by 4 percentage points in the median, but by 19 to 28 in copper, TiN and AuAl₂, and in an earlier test by 38 in VN."}, "notes": ["The spectrum is that of independent particles, without local fields or spin–orbit coupling. The free electrons' damping isn't calculated, but taken as 0.1 eV. The transitions between bands are smeared by 0.1 eV, and their lifetimes, which would smooth peaks and dips, are left out.", "A reflectance is a flat surface's at normal incidence, and the colour is that of its mirror reflection in daylight. They and ε are means over polarisations. The film is free-standing and has that mean ε, and the sunlight is AM1.5G. The sphere is far smaller than the wavelength, and a value for a range is a mean over photon energy.", "These are the figures of the magnetic order that is given, and can change much with that order. The plasma energy and colour can be far off if the moments are false.", "The lowest plasmon is taken as the first energy at which ε₁ rises through zero with an ε₂ under 2, or under 5 if that zero is sharp. The strongest peak of energy loss can lie far higher. Over 8 eV ε₁ often grazes zero, so the plasmon can be many eV wide, and another zero could have counted. Its energy hasn't been tested against measurement."], "caution": "The crystal's structure or ground state is in some doubt; see the notes after the results.", "values": {"unscreened_plasma_energy_of_free_electrons_eV": 2.8, "least_unscreened_plasma_energy_over_polarisations_eV": 1.94, "polarisation_of_plasmon_and_onset": "along c", "lowest_plasmon_eV": 13.73, "interband_onset_eV": null, "reflectance_percent": {"450 nm": 45, "550 nm": 49, "633 nm": 55, "650 nm": 56}, "permittivity_at_633_nm": {"ε1": -3.8, "ε2": 15}, "interband_ε2": {"0.5 eV": 72, "0.75 eV": 49, "1 eV": 41, "1.25 eV": 34, "1.5 eV": 22, "2 eV": 14, "3 eV": 12, "5 eV": 6.9}, "plasmonic_quality_−ε1/ε2_at_633_nm": 0.26, "colour_CIELAB": {"L*": 76, "a*": 4, "b*": 5, "C*": 6}, "sunlight_absorbed_by_an_opaque_piece_percent": 43, "daylight_through_a_10_nm_film_percent": 33, "width_of_hyperbolic_range_eV": 0.0, "absorption_of_a_small_sphere_in_water_um2_per_um3": {"400 to 700 nm": 20, "700 to 1350 nm": 5.3}, "mean_interband_ε2_from_800_to_2500_nm": 42}, "structure": {"cell": {"a": 8.143, "c": 3.32}, "sites": [["Y", "2a", 0, 0, 0], ["Sc", "4h", 0.141, 0.641, 0.5], ["Ga", "4g", 0.3374, 0.8374, 0]], "relaxed_in": "r²SCAN", "starting_structure": "a calculated one from the Alexandria database"}, "ground_state": {"method": "r²SCAN", "program": "dft", "energy_above_hull_meV_per_atom": 120, "magnetic_order": "ferromagnetic", "kind_of_order_is_decided_in_this_method": false}, "notes_on_the_results": {"notes": ["The free electrons' plasma energy is 2.80 eV (1.9 across c and 4.0 along c). The plasmon is given for light polarised along c, where the crystal conducts best. That polarisation's ε₁ first rises through zero at 2.70 eV, but with an ε₂ of 12 that is too damped to count as a plasmon. The lowest zero that is sharp, or has little loss, is the plasmon at 13.73 eV.", "Up to 8 eV, the mean ε₂ of the transitions between bands has a local peak of 72 at 0.5 eV. For light polarised along c, the ε₂ of the transitions between bands is already over 1 at 0.3 eV, the lowest energy that is looked at, so no onset is given. A clear window, in which it stays under 1 just above the plasmon, is looked for only where the plasmon lies under 5 eV.", "At 633 nm, depending on the polarisation, it reflects 52% across c and 61% along c, a contrast of 9 points.", "The absorption of a small sphere of it in water has no strong, clear peak between 0.5 and 5 eV, but rises to 67 μm² per μm³ by 5 eV. The sphere's plasmon needs ε₁ near −3.5 and a small ε₂.", "From 0.3 eV, the lowest energy that is looked at, to 1.17 eV, ε₁ is negative for one polarisation and positive for another, and that is the widest of several such stretches. But to count as hyperbolic it has to be larger in size than ε₂ in both, and no such range is 0.05 eV wide. Within that stretch it comes nearest at 0.31 eV, where ε is 32 + 65i across c and −54 + 107i along c.", "The remaining notes are on the crystal's structure and ground state.", "The magnetic order is undecided, since the lowest states are too close to rank with confidence. DFT often gives a metal weak moments that the real one lacks, so this one's may not be real."]}, "run_times": {"this_property": ["r²SCAN single point with independent-particle optics (10 atoms, 400 k-points, 200-point k-mesh for the optics, 155 bands, k·p interpolation between the k-points, spin-polarised): 60 s on 16 vCPUs (AMD EPYC)."]}}